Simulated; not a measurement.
{"material": "amorphous Ti₈₅Te₁₅ oxide", "nominal_atomic_percent": {"O": 66.67, "Te": 5.0, "Ti": 28.33}, "how_its_cells_were_made": "The learned potential PET-MAD-S 1.6 cooled 6 melts of about 99 atoms (starting temperature 2900 to 3100 K) at 63 to 67 K/ps, with its pressure corrected to DFT's, to 45% of their starting temperature, and then to 300 K in a few ps. VASP, in r²SCAN+rVV10 without spin, then relaxed each glass's atoms and volume at 0 K. Springs kept the hot anions from pairing. So fast a quench leaves more disorder than a real glass has, and the composition may really crystallise or unmix.", "cells": 6, "density": {"method": "The volume that VASP's r²SCAN+rVV10 gave after the learned potential's quench.", "known_error": "It was 4% from the measured density (root mean square) in 45 oxide glasses and dense films.", "g_per_cm3": 4.2}, "thermal_conductivity": {"method": "Calculated by the harmonic theory of Allen and Feldman, in r²SCAN+rVV10 without spin, by our plane-wave PAW DFT code. That relaxed each cell's atoms again at its volume, to 0.003 eV/Å, and found its force constants by perturbation theory, at 500 eV and Γ. They were interpolated to 4×4×4 wavevectors, with the long-ranged forces of the Born charges. A mode's diffusivity sums its couplings to the others by the heat flux, and we gave that sum's delta function a Gaussian's standard deviation of 1.2 meV, which is four spacings of the lower half of the modes. The modes have Bose–Einstein statistics, and the structure is frozen at every temperature. Anharmonicity, the long free paths of sound waves, any electrons' heat and a film's interfaces are left out.", "known_error": "It usually reads low, and it failed its check on films. For about 55 bulk oxide glasses at room temperature, it gave a median 0.8 of the measured value, and 0.65 to 1.1 for eight in ten. About a quarter of those were measured as diffusivities, which we multiplied by our own heat capacities. For 19 oxide and nitride films the median was 0.8 too, but that range was 0.5 to 1.6, and it predicted the changes between one laboratory's films no better than assuming none. In–Zn and In–Ga–Zn oxides read 0.45 to 0.75, and no oxide of Hf or Zr could be checked. Other temperatures are nearly unchecked, and the cold values can be much lower still, as Si₃N₄'s was at 100 K.", "numerical_tests": "In tests on three to fourteen oxide cells each, other k-points, a higher cutoff or HSE06 moved the value at 300 K by under 2%. Twice the atoms moved Al₂O₃'s by 2%, and SiO₂'s by −1 ± 8%. VASP's force constants, with our own sum, agreed within 3% in two cells.", "cautions": ["Some of these results are doubtful; see the notes after them."], "at_300_k_w_per_m_k": 1.02, "its_standard_error_over_the_cells": 0.01, "by_cell_at_300_k_w_per_m_k": {"1": 1.01, "2": 1.04, "3": 0.992, "4": 1.08, "5": 1.02, "6": 0.988}, "thermal_diffusivity_at_300_k_mm2_per_s": 0.407, "by_temperature_w_per_m_k": {"100 K": 0.46, "150 K": 0.673, "200 K": 0.828, "250 K": 0.94, "300 K": 1.02, "400 K": 1.12, "500 K": 1.18, "600 K": 1.22}, "notes_on_the_results": {"cautions": ["In cell 4, some interpolated modes away from Γ are imaginary, and are left out."]}}, "minimum_thermal_conductivity": {"method": "Cahill and Pohl's formula, for comparison, with the speeds of sound from Voigt's averages of VASP's r²SCAN+rVV10 elastic constants. For those a learned potential proposed how the ions follow a strain.", "known_error": "For about 75 oxides and nitrides, the value at 300 K was a median 1.0 times the measured one, and 0.7 to 1.6 for eight in ten. Such cells' Young's moduli average about a fifth under the measured ones, so the speeds are probably a tenth low.", "longitudinal_and_transverse_speeds_km_per_s": [5.63, 3.02], "at_300_k_w_per_m_k": 1.1, "at_high_temperature_w_per_m_k": 1.2}, "thermodynamics": {"method": "Our harmonic sums over the same r²SCAN+rVV10 modes of our DFT code, at constant volume.", "known_error": "They weren't checked against measurements. They leave out anharmonicity, expansion, the glass transition and the configurational entropy.", "heat_capacity_j_per_g_k": {"100 K": 0.222, "150 K": 0.353, "200 K": 0.459, "250 K": 0.538, "300 K": 0.597, "400 K": 0.673, "500 K": 0.716, "600 K": 0.743}, "vibrational_entropy_at_300_k_j_per_k_and_mole_of_atoms": 17.9, "zero_point_energy_mev_per_atom": 73.1}, "vibrations": {"method": "Our sums over the same harmonic r²SCAN+rVV10 modes and Allen–Feldman diffusivities of our DFT code, with the cells pooled. A participation ratio is 1 where all atoms share a mode's energy equally.", "known_error": "They weren't checked against measurements. In four cells of various glasses, VASP's wavenumbers agreed within about 5 cm⁻¹ (root mean square). So small a cell describes the lowest band poorly, and overstates a localised mode's participation ratio.", "columns": ["per cent of the modes", "their mean diffusivity in mm²/s", "per cent of the conductivity at 300 K", "their mean participation ratio at Γ", "per cent of the infrared intensity at Γ, by the Born charges of every cell"], "by_wavenumber_per_cm": {"0 to 50": [1.1, 1.141, 4.2, 0.22, 0.1], "50 to 100": [5.3, 0.596, 10.4, 0.24, 0.8], "100 to 150": [7.1, 0.499, 11.6, 0.37, 1.4], "150 to 200": [8.6, 0.455, 12.3, 0.45, 3.2], "200 to 250": [9.0, 0.439, 12.0, 0.46, 5.0], "250 to 300": [8.7, 0.417, 10.5, 0.47, 7.5], "300 to 350": [8.2, 0.383, 8.6, 0.47, 11.6], "350 to 400": [7.4, 0.342, 6.6, 0.44, 9.3], "400 to 450": [7.0, 0.326, 5.5, 0.41, 11.0], "450 to 500": [7.0, 0.305, 4.7, 0.41, 11.6], "500 to 550": [6.3, 0.3, 3.8, 0.38, 10.4], "550 to 600": [5.3, 0.279, 2.7, 0.33, 9.3], "600 to 650": [5.0, 0.264, 2.2, 0.31, 6.5], "650 to 700": [3.0, 0.231, 1.1, 0.25, 3.5], "700 to 750": [2.7, 0.33, 1.2, 0.29, 2.2], "750 to 800": [3.0, 0.338, 1.2, 0.28, 2.5], "800 to 850": [2.7, 0.308, 0.9, 0.23, 1.9], "850 to 900": [1.6, 0.301, 0.4, 0.17, 1.2], "900 to 950": [0.9, 0.206, 0.2, 0.08, 1.0], "950 to 1000": [0.1, 0.045, 0.0, 0.02, 0.1]}}, "dielectric_response": {"method": "Perturbation theory in r²SCAN+rVV10 by our DFT code, on a shifted 2×2×2 mesh, with the ions' part from the harmonic modes at Γ. One soft mode can dominate that part in a cell, so these are medians over every cell.", "known_error": "These weren't themselves checked against measurements. In 356 oxide cells both constants were a median 2% above those of a method in VASP, whose static constant erred by about 25% against measured oxides. That one was 1.6 to 1.8 times too high for five of nine films with much La or Zr, and only 0.4 to 0.6 of the four highest measured constants, those of Nb₂O₅, SrTa₂O₆, LaLuO₃ and a bismuth borate.", "electronic_dielectric_constant": 5.4, "static_dielectric_constant": 28.8, "mean_born_charges_e": {"O": -2.6, "Te": 4.75, "Ti": 5.28}}, "run_times": ["r²SCAN+rVV10 relaxation, perturbation theory with a field and Allen–Feldman sums in our DFT code, 6 runs (99 atoms): 509 to 662 s each on 16 vCPUs (AMD EPYC)."]}